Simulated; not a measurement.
{"formula": "BaCu4Si2", "space_group": "I4/mcm", "property": "optical response and colour of a metal", "method": {"name": "r²SCAN", "program": "dft", "known_error": "In our tests on 21 metals, its reflectance near 633 nm missed the measured one by 4 percentage points in the median, but by 19 to 28 in copper, TiN and AuAl₂, and in an earlier test by 38 in VN."}, "notes": ["The spectrum is that of independent particles, without local fields or spin–orbit coupling. The free electrons' damping isn't calculated, but taken as 0.1 eV. The transitions between bands are smeared by 0.1 eV, and their lifetimes, which would smooth peaks and dips, are left out.", "A reflectance is a flat surface's at normal incidence, and the colour is that of its mirror reflection in daylight. They and ε are means over polarisations. The film is free-standing and has that mean ε, and the sunlight is AM1.5G. The sphere is far smaller than the wavelength, and a value for a range is a mean over photon energy. The dip is the lowest clear local minimum from 390 to 750 nm, and its place is only rough.", "r²SCAN puts the filled d bands of Cu too high, so any transitions from them begin too low, in a true metal by some tenths of an eV.", "The lowest plasmon is taken as the first energy at which ε₁ rises through zero with an ε₂ under 2, or under 5 if that zero is sharp. The strongest peak of energy loss can lie far higher."], "values": {"unscreened_plasma_energy_of_free_electrons_eV": 4.74, "least_unscreened_plasma_energy_over_polarisations_eV": 4.45, "polarisation_of_plasmon_and_onset": "along c", "lowest_plasmon_eV": 1.53, "interband_onset_eV": null, "width_of_clear_window_above_plasmon_eV": 0.0, "reflectance_percent": {"450 nm": 43, "550 nm": 40, "633 nm": 37, "650 nm": 37}, "permittivity_at_633_nm": {"ε1": 4.3, "ε2": 9.2}, "dip_in_reflectance": {"wavelength_nm": 670, "reflectance_percent": 36}, "interband_ε2": {"0.5 eV": 34, "0.75 eV": 22, "1 eV": 14, "1.25 eV": 11, "1.5 eV": 8.8, "2 eV": 9.0, "3 eV": 17, "5 eV": 6.4}, "colour_CIELAB": {"L*": 69, "a*": -1, "b*": -4, "C*": 4}, "sunlight_absorbed_by_an_opaque_piece_percent": 47, "daylight_through_a_10_nm_film_percent": 37, "width_of_hyperbolic_range_eV": 0.0, "absorption_of_a_small_sphere_in_water_um2_per_um3": {"400 to 700 nm": 13, "700 to 1350 nm": 11}, "mean_interband_ε2_from_800_to_2500_nm": 16}, "structure": {"cell": {"a": 7.958, "c": 7.145}, "sites": [["Ba", "4a", 0, 0, 0.25], ["Cu", "16l", 0.142, 0.642, 0.1646], ["Si", "8h", 0.352, 0.852, 0]], "relaxed_in": "r²SCAN", "starting_structure": "a calculated one from the Alexandria database"}, "ground_state": {"method": "r²SCAN", "program": "dft", "energy_above_hull_meV_per_atom": 77, "magnetic_order": "none"}, "notes_on_the_results": {"notes": ["The free electrons' plasma energy is 4.74 eV (4.5 across c and 5.3 along c). The plasmon is given for light polarised along c, where the crystal conducts best. With the transitions between bands, the lowest plasmon lies at 1.53 eV, where that polarisation's ε₁ rises through zero and ε₂, with the free electrons' part, is 3.8. With such a loss a zero counts only if its width is under a fifth of its energy, and this one's width is 0.27 eV, which depends on the assumed damping. By axis, the lowest plasmons are: none under 8 eV (a zero at 1.71 eV is too damped) across c and 1.53 eV along c.", "Up to 8 eV, the mean ε₂ of the transitions between bands has a local peak of 17 at 3.1 eV. For light polarised along c, the ε₂ of the transitions between bands is already over 1 at 0.3 eV, the lowest energy that is looked at, so no onset is given. It is over 1 at the plasmon, so no clear window, in which it would stay under 1, opens there.", "At 633 nm, by axis, ε is 2.0 + 11i across c and 9.0 + 4.9i along c. Depending on the polarisation, it reflects 41% across c and 29% along c, a contrast of 13 points by the unrounded values.", "Between 0.5 and 5 eV, a small sphere of it in water absorbs with its most prominent peak at 1.43 eV, where its cross-section for each volume is 21 μm² per μm³ and ε is −3.1 + 3.9i for the polarisation that absorbs most. By 5 eV that cross-section has risen further, to 74. The sphere's plasmon needs ε₁ near −3.5 and a small ε₂.", "From 3.17 eV to 3.59 eV, ε₁ is negative for one polarisation and positive for another, and that is the widest of several such stretches. But to count as hyperbolic it has to be larger in size than ε₂ in both, and no such range is 0.05 eV wide. Within that stretch it comes nearest at 3.40 eV, where ε is 1.8 + 15i across c and −2.4 + 19i along c."]}, "run_times": {"this_property": ["r²SCAN single point with independent-particle optics (14 atoms, 256 k-points, 174 bands, k·p interpolation between the k-points): 3.1 min on 4 vCPUs (Intel Xeon)."]}}